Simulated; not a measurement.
{"formula": "MgZnSe2", "space_group": "Pnma", "property": "electric field gradients and quadrupole couplings", "method": {"name": "r²SCAN+rVV10", "program": "dft", "known_error": "In our tests on 74 crystals, 83 quadrupole couplings of various elements lay typically 10% from the measured ones, and within 25% four times in five, though small ones can be far off."}, "notes": ["The gradients are for atoms at rest. Vzz is the tensor's principal value of largest size. A coupling is the size of eQVzz/h, for the isotope's tabulated quadrupole moment Q (Stone, IAEA, INDC(NDS)-0833, 2021). A site's number counts its element's sites in the structure's order.", "The remaining notes are on the crystal's structure and ground state.", "The gap in r²SCAN+rVV10 is typically 20 to 30% too narrow, by our tests."], "caution": "Some of these results are doubtful; see the notes after them.", "structure": {"cell": {"a": 10.282, "b": 4.124, "c": 10.606}, "sites": [["Mg", "4c", 0.0415, 0.25, 0.1271], ["Zn", "4c", 0.116, 0.25, 0.5494], ["Se", "4c", 0.3486, 0.25, 0.535], ["Se", "4c", 0.475, 0.25, 0.1433]], "relaxed_in": "r²SCAN+rVV10", "starting_structure": "a calculated one from the Alexandria database"}, "values": {"sites": {"Mg": {"Vzz_1e21_V_per_m2": 1.14, "asymmetry": 0.46, "isotope": "25Mg", "quadrupole_coupling_size_MHz": 5.51, "highest_NQR_line_MHz": 1.59}, "Zn": {"Vzz_1e21_V_per_m2": 2.26, "asymmetry": 0.84, "Vzz_axis": "along c", "isotope": "67Zn", "quadrupole_coupling_size_MHz": 6.68, "highest_NQR_line_MHz": 1.81}, "Se1": {"Vzz_1e21_V_per_m2": 10.2, "asymmetry": 0.01}, "Se2": {"Vzz_1e21_V_per_m2": 5.3, "asymmetry": 0.78}}}, "ground_state": {"method": "r²SCAN+rVV10", "program": "dft", "energy_above_hull_meV_per_atom": 148, "magnetic_order": "none"}, "notes_on_the_results": {"notes": ["Where the asymmetry is near 1, Vzz's sign and axis say little.", "The remaining notes are on the crystal's structure and ground state.", "Another structure of this formula, one from Alexandria in space group Pna2_1, lies 124 meV per atom below the crystal."]}, "run_times": {"this_property": ["r²SCAN+rVV10 single point with electric field gradients (16 atoms, 90 k-points): 18 s on 16 vCPUs (AMD EPYC)."]}}